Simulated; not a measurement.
{"formula": "GdPdSb", "space_group": "P6_3mc", "property": "surface energy and work function", "of": {"face": "(1 0 -1 2)", "terminations": ["Pd, with Sb at 0.55 Å beneath it as cut", "Sb, with Gd2Pd at 0.57 Å beneath it as cut"]}, "method": {"name": "r²SCAN on a slab", "program": "dft", "known_error": "In our r²SCAN tests on four faces of Fe and Ni, work functions were 0.25 to 1.0 eV too low, and Fe's mean surface energy matched measurement; other magnets' are untested."}, "notes": ["The slab was started in the crystal's magnetic order, and no other was tried at the face.", "The surface stress is rough: in our test on one face of a metal, it went from 0.8 to 1.9 N/m with the mesh and the thickness.", "The moments are sizes, for each element's outermost atoms, however deep those lie. Each is within a sphere whose radius is about 0.4 of its atom's shortest bond, so a change in that bond at the face changes the value by that alone.", "The cut breaks 11.9 Gd–Pd (2.95 to 3.62 Å), 11.9 Gd–Sb (3.15 to 3.35 Å), 8.0 Pd–Sb (2.76 to 3.00 Å) and 4.0 Gd–Gd (3.76 Å) bonds per nm², for the two new faces together.", "The slab's two sides differ, so its energy and stress are their means, and any pair of numbers is in the order of the terminations.", "The slab is bare and stoichiometric. A learned potential (PET-OMat, with Tb for Gd) chose its cut and starting positions, from which r²SCAN relaxed it, with its middle held. A reconstruction may have been missed, and no other thickness was tried.", "The values leave out spin–orbit coupling.", "The remaining notes are on the crystal's structure and ground state.", "A real form can lie above another if it is made at high pressure or temperature. DFT can also misrank two forms, as r²SCAN puts rutile above anatase, and hcp Co above bcc.", "r²SCAN can choose the wrong magnetic order in a metal."], "caution": "Some of these results are doubtful; see the notes after them.", "values": {"mean_surface_energy_J_per_m2": 1.03, "work_function_eV": [3.57, 3.84], "mean_tensile_surface_stress_averaged_over_directions_N_per_m": 1.1, "outer_atoms_move_out_from_slab_middle_A": [{"Pd": -0.97}, {"Sb": 0.01}], "moment_within_spheres_of_topmost_atoms_μB": [{"Gd": 7.09}, {"Gd": 7.08}], "their_moment_within_spheres_in_the_crystal_μB": [{"Gd": 7.07}, {"Gd": 7.07}]}, "structure": {"cell": {"a": 4.595, "c": 7.511}, "sites": [["Gd", "2a", 0, 0, 0], ["Pd", "2b", "1/3", "2/3", 0.1719], ["Sb", "2b", "1/3", "2/3", 0.7732]], "relaxed_in": "r²SCAN", "starting_structure": "a calculated one from the Materials Project", "slab": {"atoms": 24, "thickness_A": 10.9, "surface_cell": {"a": 4.6, "b": 10.94, "gamma": 90.0}}}, "ground_state": {"method": "r²SCAN", "program": "dft", "energy_above_hull_meV_per_atom": 43, "magnetic_order": "antiferromagnetic", "kind_of_order_is_decided_in_this_method": false}, "notes_on_the_results": {"notes": ["Relaxing moves Pd atoms by up to 1.3 Å, so the values are of a face that has rearranged, and may no longer end as it was cut.", "Another cut of this face gives 1.04 J/m², as the mean of its two sides.", "The remaining notes are on the crystal's structure and ground state.", "The crystal lies 43 meV per atom above another structure of this formula, one built by analogy with a form of YPdSb, in space group F-43m.", "The magnetic order is undecided, since the lowest states are too close to rank with confidence."]}, "run_times": {"this_property": ["The learned potential PET-OMat, first guess at the structure, which DFT may not use (12 atoms): 7 s on 4 vCPUs (Intel Xeon).", "The learned potential PET-OMat, screening and relaxations of candidate slabs, 3 runs (at most 96 atoms): from 55 s (1 face) to 2.9 min (12 faces) on 16 vCPUs, summing to 5.0 min.", "r²SCAN relaxation in a fixed cell, 5 runs (spin-polarised, cell with vacuum): from 2.9 min (24 atoms, 40 k-points, 5 steps) to 20 min (48 atoms, 16 k-points, 8 steps) on 16 vCPUs (Intel Xeon), summing to 34 min.", "r²SCAN single point, 9 runs (spin-polarised): from 71 s (12 atoms, 756 k-points) to 8.2 min (48 atoms, 30 k-points, cell with vacuum) on 16 vCPUs (Intel Xeon), summing to 34 min.", "Together these used 20 vCPU-hours.", "These runs were for 5 cuts of its faces together."]}}